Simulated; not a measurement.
{"formula": "Na2LiBiI6", "space_group": "R3", "property": "electric field gradients and quadrupole couplings", "method": {"name": "r²SCAN+rVV10", "program": "dft", "known_error": "In our tests on 74 crystals, 83 quadrupole couplings of various elements lay typically 10% from the measured ones, and within 25% four times in five, though small ones can be far off."}, "notes": ["The gradients are for atoms at rest. Vzz is the tensor's principal value of largest size. A coupling is the size of eQVzz/h, for the isotope's tabulated quadrupole moment Q (Stone, IAEA, INDC(NDS)-0833, 2021, and for Bi arXiv:2503.19488). A site's number counts its element's sites in the structure's order. The gradients are calculated with harder PAW data than usual, which can change the gradients at elements other than Bi by about a tenth.", "Spin–orbit coupling is left out, which can move the gradients at and beside Bi and I. In our tests it moved some heavy elements' by next to nothing, and Bi's in Bi₂Se₃ by over half.", "The remaining notes are on the crystal's structure and ground state.", "Without spin–orbit coupling, the gap in r²SCAN+rVV10 of a compound of Pb, Bi or Po can be far wider than the real one, as it is in PbTe and Bi₂Te₃.", "With spin–orbit coupling a gap in r²SCAN+rVV10 is usually too narrow, so it needn't be nearer the real one than the gap without."], "values": {"sites": {"Na1": {"Vzz_1e21_V_per_m2": 0.0}, "Na2": {"Vzz_1e21_V_per_m2": -0.027, "asymmetry": 0.0, "isotope": "23Na", "quadrupole_coupling_size_MHz": 0.068, "highest_NQR_line_MHz": 0.034}, "Li": {"Vzz_1e21_V_per_m2": 0.0}, "Bi": {"Vzz_1e21_V_per_m2": -1.23, "asymmetry": 0.0, "Vzz_axis": "along c", "isotope": "209Bi", "quadrupole_coupling_size_MHz": 12.5, "highest_NQR_line_MHz": 2.09}, "I1": {"Vzz_1e21_V_per_m2": 33.6, "asymmetry": 0.1, "isotope": "127I", "quadrupole_coupling_size_MHz": 558, "highest_NQR_line_MHz": 167}, "I2": {"Vzz_1e21_V_per_m2": 30.0, "asymmetry": 0.29, "isotope": "127I", "quadrupole_coupling_size_MHz": 499, "highest_NQR_line_MHz": 147}}}, "structure": {"cell": {"a": 7.609, "c": 22.117}, "sites": [["Na", "3a", 0, 0, 0], ["Na", "3a", 0, 0, 0.4967], ["Li", "3a", 0, 0, 0.6664], ["Bi", "3a", 0, 0, 0.3238], ["I", "9b", 0.0038, 0.3318, 0.5812], ["I", "9b", -0.0029, 0.6484, 0.0749]], "relaxed_in": "r²SCAN+rVV10", "starting_structure": "a calculated one from the Alexandria database"}, "ground_state": {"method": "r²SCAN+rVV10", "program": "dft", "energy_above_hull_meV_per_atom": 19, "magnetic_order": "none"}, "notes_on_the_results": {"notes": ["By Löwdin's projections, Bi's p orbital along the axis of Vzz holds 0.77 electrons, and the two across it 0.77 each on average. These counts move charge from anions to cations, so they compare only between sites with like neighbours, and to about 0.03 electron. In our tests an imbalance of under 0.2 electron followed the gradient poorly.", "At Na1 and Li, Vzz is under 0.005 in size, and is counted as zero."]}, "run_times": {"this_property": ["r²SCAN+rVV10 single point with electric field gradients (10 atoms, 100 k-points, 800 eV cutoff): 3.3 min on 4 vCPUs (Intel Xeon).", "r²SCAN+rVV10 single point (10 atoms, 100 k-points): 63 s on 4 vCPUs (Intel Xeon).", "Together these used 17 vCPU-minutes."]}}